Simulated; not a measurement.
{"formula": "CoPuBr6", "space_group": "C2/m", "property": "relaxed structure and formation energy", "method": {"name": "r²SCAN+U+rVV10 (U = 2.3 eV on Co)", "program": "dft", "known_error": "On oxides and halides with a U in our tests, it missed measured formation enthalpies by 0.03 eV per atom and volumes by 2% on average."}, "notes": ["The values with spin–orbit coupling rest on a further run, with no atom moved and the spins started along c. All the others leave it out. With Pa to Cm we haven't tested the coupling's effect on the formation energy against measurement, and it can differ much between functionals and between programs.", "The hull is built from a list of measured and predicted phases of these elements, in the same method. Most of those were relaxed by a learned potential and then loosely by DFT, which in a few left the potential's cell as it was.", "The energies of the metals with a U, and of O₂, F₂ and Cl₂, each have a shift that is fitted to measured formation enthalpies.", "The density takes Pu's mass number as 244.", "A label such as Br1 counts that element's sites, in the structure's order.", "Our list of phases has no other structure of this formula, so none was compared.", "A partly filled 5f shell has several states in r²SCAN, and a calculation can end in one that is up to 0.1 eV per atom above the lowest, with another gap and another ranking of the magnetic orders.", "The moments on plutonium are the spins alone, without the orbital moment, which opposes the spin and is usually as large or larger. The real moments on plutonium, and their order, may be quite different, or they may vanish. With five 5f electrons plutonium's real moment is about 1 μB at most, and with six it is zero, so a larger spin here doesn't mean a larger real moment.", "Plutonium has no stable isotope, so this crystal is radioactive.", "Its gap is called direct or indirect in the zone of the magnetic cell, which is twice as large as the crystal's primitive cell and folds its bands. r²SCAN puts the filled 5f levels of plutonium too high and the empty ones too low, so the real gap may be much wider than r²SCAN's, as it was by 1.5 to 2 eV in our tests of three dioxides.", "r²SCAN+U+rVV10 can choose the wrong magnetic order, or give one to a crystal that really has none."], "caution": "Some of these results are doubtful; see the notes after them.", "structure": {"cell": {"a": 6.585, "b": 11.451, "c": 6.664, "beta": 90.04}, "sites": [["Co", "2a", 0, 0, 0], ["Pu", "2c", 0, 0, 0.5], ["Br", "4i", 0.3195, 0, 0.2337], ["Br", "8j", 0.1567, 0.1596, 0.7691]], "relaxed_in": "r²SCAN+U+rVV10 (U = 2.3 eV on Co)", "before_relaxation": {"source": "a calculated one from the Alexandria database", "space_group": "C2/m", "cell": {"a": 7.239, "b": 12.725, "c": 6.571, "beta": 92.18}, "sites": [["Co", "2a", 0, 0, 0], ["Pu", "2c", 0, 0, 0.5], ["Br", "4i", 0.2916, 0, 0.2409], ["Br", "8j", 0.1457, 0.1435, 0.7779]]}}, "values": {"formation_energy_eV_per_atom": -1.207, "energy_above_hull_meV_per_atom": 37, "band_gap_eV": 0.92, "gap_is_direct": false, "least_direct_gap_eV": 0.97, "density_g_per_cm3": 5.17, "volume_Å3_per_atom": 31.4, "magnetic_order": "antiferromagnetic", "kind_of_order_is_decided_in_this_method": false, "net_moment_μB_per_formula_unit": 0.0, "formation_energy_with_spin_orbit_eV_per_atom": -1.221, "band_gap_with_spin_orbit_eV": 0.99, "dimensions_of_bonding": 1, "is_polar": false, "nearest_neighbours_Å": {"Co–Br": 2.6, "Pu–Br": 2.75}, "neighbours": {"Co": "6 Br (4 at 2.60 and 2 at 2.62 Å) [CoBr₆ octahedron]", "Pu": "6 Br (2 at 2.75 and 4 at 2.76 Å) [PuBr₆ octahedron, angles 82 to 98°]", "Br1": "1 Co at 2.62 Å and 1 Pu at 2.75 Å", "Br2": "1 Co at 2.60 Å and 1 Pu at 2.76 Å"}, "shortest_distances_of_other_pairs_Å": {"Co–Pu": 3.33}, "lowest_mixture_of_other_formulas": [{"formula": "PuBr4", "space_group": "C2/c", "share_of_atoms": 0.625, "formation_energy_eV_per_atom": -1.583, "structure_is_by_analogy": true}, {"formula": "CoBr2", "space_group": "P-3m1", "share_of_atoms": 0.375, "formation_energy_eV_per_atom": -0.679, "structure_is_from": "the Materials Project"}], "energy_above_that_mixture_meV_per_atom": 37}, "notes_on_the_results": {"notes": ["DFT reaches this structure both by itself and after a learned potential has taken the relaxation's first steps. No distortion of lower symmetry was looked for, except any that an order of spins or orbitals brings, so the crystal may be unstable against one.", "The crystal's structure is within 0.1 Å of space group P-31m.", "Through its 6 Br, Co shares faces with 2 Pu. Through its 6 Br, Pu shares faces with 2 Co.", "The strongest bonds, judged by their lengths, form chains, and the shortest contact between those is Br–Br at 3.89 Å.", "The formation energy is relative to Co's fitted energy, distorted δ-Pu (not its usual form, antiferromagnetic in r²SCAN+rVV10, unlike the real metal) and solid Br₂.", "The magnetic order is undecided, since the lowest states are too close to rank with confidence.", "The gap depends on the order: in r²SCAN+U+rVV10 and on the same k-points, another state, with a net moment of 7.0 μB per formula unit, has a gap that is 0.06 eV narrower.", "Occupations of the d shells' natural orbitals, out of 1 for each spin, with U = 2.3 eV on Co: Co, majority 1.00 × 4, 0.99 and minority 1.00, 0.98, 0.16, 0.15, 0.04.", "The electrons with a U may settle in several states, and this is the lowest that a search found in this cell."]}, "run_times": {"relaxation_and_ground_state": ["The learned potential PET-OMat, first guess at the structure, which DFT may not use (8 atoms): 9 s on 4 vCPUs (AMD EPYC).", "r²SCAN+U+rVV10 single point, 12 runs (spin-polarised): from 46 s (8 atoms, 72 k-points, light settings) to 10 min (8 atoms, 48 k-points) on 4 vCPUs (Intel Xeon), summing to 35 min.", "r²SCAN+U+rVV10 single point, 21 runs (spin-polarised): from 12 s (8 atoms, 96 k-points, light settings) to 3.8 min (16 atoms, 48 k-points, light settings) on 16 vCPUs, summing to 21 min.", "r²SCAN+U+rVV10 search for the lowest filling of the orbitals, 4 runs (spin-polarised, light settings): from 2.2 min to 5.9 min (both of those: 8 atoms, 8 k-points) on 4 vCPUs (Intel Xeon), summing to 17 min.", "r²SCAN+U+rVV10 relaxation, 8 runs (spin-polarised): from 57 s (8 atoms, 144 k-points, 2 steps) to 6.5 min (16 atoms, 48 k-points, 10 steps) on 16 vCPUs, summing to 22 min.", "r²SCAN+U+rVV10 single point with band energies, 4 runs (16 atoms, spin-polarised): from 30 s (72 k-points, bands at 10 k-points) to 91 s (72 k-points, bands at 93 k-points) on 16 vCPUs, summing to 4.2 min.", "r²SCAN+U+rVV10+SOC single point with band energies (16 atoms, 36 k-points, bands at 13 k-points): 3.1 min on 16 vCPUs (AMD EPYC).", "Together these used 17 vCPU-hours."]}}